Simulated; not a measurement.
{"formula": "LaCoRhP2", "space_group": "I-4m2", "property": "orbital make-up of the electronic states", "method": {"name": "r²SCAN, with Löwdin's projections of the states", "program": "our DFT code", "known_error": "In our tests on 61 crystals, our DFT code and VASP agreed within 0.05 eV on a centre and 1 point on a share nine times in ten, but another choice of orbitals often changes a share by 10 to 60% of itself, and typically moves a centre by 0.1 eV, or by 0.3 for an early metal's d and 0.7 for a metal's p."}, "notes": ["Our DFT code projects the states on free atoms' orbitals, made orthogonal by Löwdin's method, and our own script averages over energy, so counts and shares are approximate.", "A shell's centre is the mean energy of the middle 80% of its filled states, over all its element's atoms, and its marks are the means around their 10% and 90% points. Its count includes its share of the bonds, so a formally empty shell has one too.", "Energies are from the Fermi level, and states are counted down to −12 eV, or −17 for La 5d and P 3p. A shell may have gaps between its marks, so its centre is a mean and needn't be a level. Weight in a distant band can pull a mark far out, and the centre too.", "Densities of states are of both spins, and are converged to about 5%, except beside narrow peaks and in dips. Those at the Fermi level are averaged over about 0.1 eV, so beside a steep edge they take in its tail.", "The rest of the states lies in shells that aren't named, such as most elements' outer s, or in no orbital, as between the atoms. Most metals' empty p shells aren't projected on, so their neighbours' counts and shares take in part of that weight.", "The d shell of La is wide enough to take in part of the neighbours' states, so its weight in the filled states and at the Fermi level can be too high.", "The f shell of La is empty in the free atom, so its count is mixed in from other states, and its weight in the filled states and at the Fermi level depends much on the projection.", "The remaining notes are on the crystal's structure and ground state.", "r²SCAN puts the magnetic metals Cr, Fe and Co too low in energy beside many of their compounds, so one that has been made can seem unstable, most of all where that element is among its competing phases.", "r²SCAN can give a metal moments that are too large, or that the real one lacks, and can choose the wrong order."], "structure": {"cell": {"a": 3.907, "c": 11.217}, "sites": [["La", "2a", 0, 0, 0], ["Co", "2c", 0, 0.5, 0.25], ["Rh", "2d", 0, 0.5, 0.75], ["P", "4e", 0, 0, 0.357]], "relaxed_in": "r²SCAN", "starting_structure": "a calculated one from the Alexandria database"}, "values": {"filled_shells": {"La 5d": {"electrons_per_atom": 2.2, "centre_eV": -2.91, "lower_mark_eV": null, "upper_mark_eV": -0.3}, "La 4f": {"electrons_per_atom": 0.2, "centre_eV": -1.93, "lower_mark_eV": -5.8, "upper_mark_eV": -0.2}, "Co 3d": {"electrons_per_atom": 7.9, "centre_eV": -2.38, "lower_mark_eV": -4.7, "upper_mark_eV": -0.8}, "Rh 4d": {"electrons_per_atom": 8.3, "centre_eV": -3.75, "lower_mark_eV": -6.2, "upper_mark_eV": -1.2}, "P 3p": {"electrons_per_atom": 3.6, "centre_eV": -4.47, "lower_mark_eV": -6.3, "upper_mark_eV": -1.2}}, "states_at_the_fermi_level_per_eV_per_atom": 0.49, "mean_states_per_eV_per_atom_in_ranges_from_the_fermi_level": {"−1.5 to 0 eV": 0.66, "−0.3 to 0 eV": 0.55, "0 to 0.3 eV": 0.48, "0 to 1.5 eV": 0.6}, "shares_at_the_fermi_level_percent": {"La 5d": 25, "P 3p": 23, "Co 3d": 22, "Rh 4d": 17, "La 4f": 5, "the rest": 9}, "states_at_the_fermi_level_per_eV_per_atom_of_its_element": {"La 5d": 0.61, "La 4f": 0.11, "Co 3d": 0.53, "Rh 4d": 0.42, "P 3p": 0.28}}, "ground_state": {"method": "r²SCAN", "program": "our DFT code", "energy_above_hull_meV_per_atom": 43, "magnetic_order": "antiferromagnetic"}, "notes_on_the_results": {"notes": ["Part of La 5d lies far down, among the s bands, which pull its lower mark down to −9.0 eV, so that isn't given as a value.", "Within 1.5 eV of the Fermi level the density of states, per eV and atom and averaged over about 0.1 eV, is highest (1.27) at the lower end of that range. Within 1.5 eV of the Fermi level it is lowest (0.43) at −0.95 eV."]}, "run_times": {"this_property": ["Our DFT code, r²SCAN single point with density of states (10 atoms, 7×7×7 k-mesh, 2,028-point k-mesh for the density of states, spin-polarised): 99 s on 16 vCPUs (AMD EPYC)."]}}